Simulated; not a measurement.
{"formula": "Sc2RuGa8", "space_group": "P4/mmm", "property": "plasma frequency and Fermi velocity", "method": {"name": "r²SCAN", "program": "The DFT code and BoltzTraP2 26.3.1", "known_error": "In our tests on 28 metals, its plasma frequencies missed the measured ones by 13% in the median and were mostly too high, most of all in the magnets Fe and FeSn, at 1.7 and 2.6 times the measured."}, "notes": ["BoltzTraP2 interpolated the bands from 702 irreducible k-points. The sums over the Fermi surface are at 300 K, without spin–orbit coupling. The plasma frequency is Drude's, unscreened. All electrons are taken to have one mean free path λ, which isn't calculated. Correlations that make electrons heavier are left out."], "values": {"plasma_frequency_eV": 4.63, "rms_fermi_velocity_1e5_m_per_s": 6.89, "resistivity_times_mean_free_path_1e-16_ohm_m2": 16.8, "lowest_plasma_frequency_eV": 4.16, "highest_plasma_frequency_eV": 4.84, "resistivity_times_mean_free_path_along_best_axis_1e-16_ohm_m2": 15.4, "resistivity_times_mean_free_path_along_worst_axis_1e-16_ohm_m2": 20.5}, "structure": {"cell": {"a": 4.136, "c": 10.842}, "sites": [["Sc", "2g", 0, 0, 0.3125], ["Ru", "1a", 0, 0, 0], ["Ga", "2e", 0, 0.5, 0.5], ["Ga", "2h", 0.5, 0.5, 0.3099], ["Ga", "4i", 0, 0.5, 0.128]], "relaxed_in": "r²SCAN", "starting_structure": "a calculated one from the Alexandria database"}, "ground_state": {"method": "r²SCAN", "program": "dft", "energy_above_hull_meV_per_atom": 10, "magnetic_order": "none"}, "notes_on_the_results": {"notes": ["The plasma frequency is 4.84 eV in the ab plane and 4.16 along c, with a root mean square of 4.63. On their own k-mesh, these sums have 0.29 states per eV and atom at the Fermi level.", "The resistivity times λ is 15.4 × 10⁻¹⁶ Ω m² in the ab plane and 20.5 along c, with a harmonic mean of 16.8."]}, "run_times": {"this_property": ["r²SCAN single point with band energies (11 atoms, 256 k-points, bands at 50 k-points): 17 s on 4 vCPUs (AMD EPYC).", "r²SCAN single point with band energies, 6 runs (11 atoms, 256 k-points): from 11 s (bands at 126 k-points) to 24 s (bands at 702 k-points) on 16 vCPUs (AMD EPYC), summing to 92 s.", "BoltzTraP2, band interpolation and Boltzmann transport, 4 runs (11 atoms, 6 bands): from 7 s (50 irreducible k-points) to 11 s (702 irreducible k-points) on 4 vCPUs (AMD EPYC), summing to 37 s.", "Together these used 28 vCPU-minutes."]}}